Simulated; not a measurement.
{"formula": "LaYIr4", "space_group": "F-43m", "property": "plasma frequency and Fermi velocity", "method": {"name": "r²SCAN", "program": "The DFT code and BoltzTraP2 26.3.1", "known_error": "In our tests on 28 metals, its plasma frequencies missed the measured ones by 13% in the median and were mostly too high, most of all in the magnets Fe and FeSn, at 1.7 and 2.6 times the measured."}, "notes": ["BoltzTraP2 interpolated the bands from 413 irreducible k-points. The sums over the Fermi surface are at 300 K, without spin–orbit coupling. The plasma frequency is Drude's, unscreened. All electrons are taken to have one mean free path λ, which isn't calculated. Correlations that make electrons heavier are left out."], "caution": "The crystal's structure or ground state is in some doubt; see the notes after the results.", "structure": {"cell": {"a": 7.626}, "sites": [["La", "4a", 0, 0, 0], ["Y", "4c", 0.25, 0.25, 0.25], ["Ir", "16e", 0.6247, 0.6247, 0.6247]], "relaxed_in": "r²SCAN", "starting_structure": "a calculated one from the Alexandria database"}, "values": {"plasma_frequency_eV": 2.28, "rms_fermi_velocity_1e5_m_per_s": 3.03, "resistivity_times_mean_free_path_1e-16_ohm_m2": 31.8}, "ground_state": {"method": "r²SCAN", "program": "dft", "energy_above_hull_meV_per_atom": 28, "magnetic_order": "none"}, "notes_on_the_results": {"notes": ["On their own k-mesh, these sums have 0.40 states per eV and atom at the Fermi level.", "The remaining notes are on the crystal's structure and ground state.", "Spin–orbit coupling takes the ground state's density of states at the Fermi level from 0.40 to 0.68 per eV per atom. So large a change may come from a sharp peak, and is then unreliable."]}, "run_times": {"this_property": ["r²SCAN single point with band energies, 6 runs (6 atoms, 432 k-points): from 9 s (bands at 35 k-points) to 38 s (bands at 320 k-points) on 4 vCPUs (AMD EPYC), summing to 2.5 min.", "r²SCAN single point with band energies (6 atoms, 432 k-points, bands at 413 k-points): 13 s on 16 vCPUs (AMD EPYC).", "BoltzTraP2, band interpolation and Boltzmann transport, 4 runs (6 atoms): from 5 s (5 bands, 35 irreducible k-points) to 7 s (6 bands, 413 irreducible k-points) on 4 vCPUs (AMD EPYC), summing to 22 s.", "Together these used 15 vCPU-minutes."]}}